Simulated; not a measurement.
{"formula": "La2GaN3", "space_group": "C2/c", "property": "point defect", "of": {"defect": "Ga on N's site", "site": ["N", "4e", 0, 0.9926, 0.25]}, "method": {"name": "r²SCAN supercell at one k-point, searched from several starting structures in PBEsol, relaxed in VASP, given its energies by single points in our DFT code, corrected for its size, and set against HSE06's band edges", "program": "VASP 6.6.1 for the supercells' structures, with our DFT code for their energies, our DFT code for the band edges and the permittivity, and pydefect 0.10.1 for the correction", "known_error": "This sort of defect wasn't checked systematically, but donors' levels deeper than 0.1 eV were 0.4 eV from measured ones on average, and anion vacancies' 0.6 eV; formation energies were 0.5 eV off for Schottky and Frenkel pairs, nearly all in halides, and a like calculation of neutral oxygen vacancies was 0.8 eV off. All those tests but the oxygen vacancies' had VASP's energies for the supercells, and not our DFT code's. The cells weren't relaxed again in our DFT code, which would usually change the energies only slightly. A capture's relaxation and emission peak are more sensitive to that."}, "notes": ["The remaining notes are on the crystal's structure and ground state.", "The gap in r²SCAN is typically 20 to 30% too narrow, by our tests."], "caution": "Some of these results are doubtful; see the notes after them.", "values": {"host_band_gap_eV": 2.63, "stable_charges": null, "transition_levels": [{"charges": "+4/+2", "above_valence_band_eV": 1.44, "below_conduction_band_eV": 1.19}, {"charges": "+2/+1", "above_valence_band_eV": null, "below_conduction_band_eV": null}, {"charges": "+1/0", "above_valence_band_eV": null, "below_conduction_band_eV": null}, {"charges": "0/-1", "above_valence_band_eV": null, "below_conduction_band_eV": null}, {"charges": "-1/-2", "above_valence_band_eV": 2.33, "below_conduction_band_eV": 0.29}], "formation_energy_with_fermi_level_at_valence_band_top_eV": {"+4": null, "+3": null, "+2": null, "+1": 3.02, "0": 4.5, "-1": 6.28, "-2": 8.62}, "formation_energy_with_fermi_level_in_mid_gap_eV": null, "growth_for_these_energies": {"chemical_potentials_from_elements_at_0_K_eV": {"Ga": -0.48, "N": -0.98}, "in_equilibrium_with": ["solid LaN from our own calculations", "solid LaGaN (structure by analogy)"]}, "unpaired_electrons": {"+4": null, "+2": null, "+1": 1, "0": 0, "-1": 1, "-2": 0}}, "structure": {"cell": {"a": 5.714, "b": 10.932, "c": 11.993, "beta": 93.48}, "sites": [["La", "8f", 0.2391, 0.1053, 0.4252], ["La", "8f", 0.2395, 0.2068, 0.8491], ["Ga", "8f", 0.2308, 0.4985, 0.3372], ["N", "4e", 0, 0.5982, 0.25], ["N", "4e", 0, 0.9926, 0.25], ["N", "8f", 0.1741, 0.3229, 0.3703], ["N", "8f", 0.2176, 0.1005, 0.0286]], "relaxed_in": "r²SCAN", "starting_structure": "a calculated one from the Materials Project"}, "ground_state": {"method": "r²SCAN", "program": "our DFT code", "energy_above_hull_meV_per_atom": 0, "magnetic_order": "none"}, "notes_on_the_results": {"notes": ["Charges from +4 to −2 were calculated, in a supercell of 72 atoms whose images lie 10.2 Å apart. There, at one mean-value k-point, away from Γ, VASP relaxed 24 defect structures with PBEsol, and then, with r²SCAN, the best at each charge that the defect held. A relaxation stops, often at its first step in the second functional, once it is predicted to gain under 4 meV more in the first or 8 meV in the second, and that gain is counted. One that runs out of steps may have up to 50 meV left. The size correction (after Kumagai and Oba) uses a static permittivity of 35 to 42 by axis. Of three sites it is on the one that is lowest at a charge of −2, by 0.36 and 0.64 eV in PBEsol. Its other charges were started only there, and on another site its levels may differ. Of the four sites that N has, only three were calculated.", "Aligned by the mean electrostatic potential, HSE06's valence-band top lies 0.45 eV below r²SCAN's, and its conduction-band bottom 0.09 eV above r²SCAN's, whose gap is 2.08 eV with the supercell's settings. Unless it is said below, a deep level stays put while those edges move, so its depth changes by that edge's shift.", "The formation energies and levels are from single points in our DFT code with r²SCAN, at the same k-point, on the structures that VASP relaxed: the perfect cell's and the defect's at charges of +4, +3, +2, +1, 0, −1 and −2. The elements' energies are our DFT code's too, as the chemical potentials are. The structures, the spins, the orbitals that decide which states count and the relaxation that follows a capture are VASP's. So are r²SCAN's own gap and band edges above.", "The level (+4/+2) takes more than one electron at once, but a charge between may be stable, so a negative U isn't shown.", "At a charge of −2, it has 2 Ga at 2.22 Å and 4 La at 2.84 to 3.11 Å, where N had 2 Ga at 1.91 Å and 4 La at 2.73 to 2.80 Å, and lies 0.4 Å off the site. At a charge of −1, with one unpaired electron and 37% of the atoms' spin on one Ga, it has 2 Ga at 2.25 Å and 4 La at 2.82 to 3.23 Å, where N had 2 Ga at 1.91 Å and 4 La at 2.73 to 2.80 Å, and lies 0.5 Å off the site. At a charge of 0, it has 2 Ga at 2.29 Å, 2 N at 2.77 Å and 4 La at 2.80 to 3.10 Å, where N had 2 Ga at 1.91 Å and 4 La at 2.73 to 2.80 Å (of which 2 La are now 3.46 Å away), and lies 0.8 Å off the site. At a charge of +1, with one unpaired electron and 51% of the atoms' spin on one Ga and two N, it has 2 Ga at 2.34 Å, 2 N at 2.72 to 2.77 Å and 4 La at 2.79 to 3.08 Å, where N had 2 Ga at 1.91 Å and 4 La at 2.73 to 2.80 Å (of which 2 La are now 3.53 Å away), and lies 0.9 Å off the site. At a charge of +2, it has 2 Ga at 2.33 to 2.50 Å, 2 N at 2.34 to 2.68 Å and 4 La at 2.75 to 3.17 Å, where N had 2 Ga at 1.91 Å and 4 La at 2.73 to 2.80 Å (of which 2 La are now 3.58 to 3.73 Å away), and lies 1.0 Å off the site.", "By these energies the crystal can't form from N₂ at 1000 K and 1 bar (−1.03 eV for N), so the growth that needs the least of that gas is taken, whether or not it is the best.", "Much of the conduction-band bottom lies on La, whose 4f levels r²SCAN misplaces, so the defect's levels are less sure than usual. That near the conduction-band bottom, and at so high a charge, (−1/−2) may not lie in the gap at all, given the error of the correction for the cell's size.", "A separate search, for the crystal's doping limits, found this defect lower at a charge of +6, +4, +3 and +2 (for a charged state, that is VASP's energy plus the two codes' difference in this study), though perhaps on another site. So a stable charge or a level may be missing or wrong here.", "With the Fermi level near enough to the valence-band top its energy is below zero, so it would form until it had pushed the Fermi level back. The supercell's shape and volume were held, and the strain around this Ga reaches its images, so the formation energies may be too high or too low.", "The charge +1 is stable by only 0.01 eV, which is within this method's error, so it may not be stable at all. Its structure at a charge of +4 isn't described here, and may differ by bonds that are broken or made. No charge more positive than +4 was calculated, though it may reach one, so a level may be missing, and the formation energy too high. Only the nearest neighbours are listed, so longer bonds may be left out. HSE06 often makes so wide a gap too narrow, by a few tenths of an eV or, in the widest, by over 2 eV, so levels may lie further from one edge or both than is given, and one just inside the true gap may be missed. The edges' error also passes into the formation energies of charged states, and of those with a shallow or localised carrier.", "At some charges this defect may have a lower structure than the one that is described here, on this site or another. So the values that this is likeliest to change aren't given, and the others are for the structures that were found."]}, "run_times": {"this_property": ["Our DFT code, r²SCAN single point (24 atoms, 30 k-points): 16 s on 4 vCPUs (AMD EPYC).", "Our DFT code, HSE06 single point with band energies (24 atoms, 30 k-points, bands at 3 k-points): 4.5 min on 16 vCPUs (AMD EPYC).", "Our DFT code, r²SCAN single point with band energies (24 atoms, 75 k-points, bands at 4 k-points): 12 s on 16 vCPUs (AMD EPYC).", "Our DFT code, r²SCAN DFPT Γ-point phonons, permittivity and Born charges with their ground state (24 atoms, 48 k-points, further k-points of its own for the field's response): 1.7 min on 16 vCPUs (AMD EPYC).", "pydefect, finite-size charge corrections, 29 runs: 2 to 3 s each on 4 vCPUs, summing to 71 s.", "Our DFT code, r²SCAN single point, 8 runs (72 atoms, 1 k-point): from 32 s (charged cell) to 2.7 min (spin-polarised, charged cell) on 4 vCPUs (Intel Xeon), summing to 12 min.", "Its runs, timed or not, include those on the perfect crystal, and any on an element, but not those behind its hull of competing phases."]}}